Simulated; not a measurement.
{"series": "A free film of a compound in the phase α-PbO₂-type (Pbcn) with (110) faces, 6 layers of cations thick, at its crystal's own lattice, bare", "what_changes": "the compound", "about": "These values are gathered from the members' own records, and the series may have further members that aren't given here. A pair of members is compared in the methods that have both. The methods disagree on it if two put it in opposite orders, each by more than any stated margin, and it's otherwise too close to tell if one is within that margin. Signs are counted likewise. A percentage is null where the mean size is within the margin. Agreement between methods doesn't show that they're right.", "quantities": [{"quantity": "the mean surface energy of its two faces, in J/m²", "methods_and_checks": ["Single points, in VASP unless another code is named, on r²SCAN+rVV10 structures that the learned potential PET-MAD searched, at 0 K with static nuclei. One-shot HSE06 is HSE06's energy and levels on r²SCAN+rVV10's orbitals, without self-consistency. r²SCAN+rVV10's bare surface energies, as means over Wulff shapes, against 17 measured on oxides, nearly all by calorimetry on powders: 28% off on average (our mark is 25%), and 7 are too large in size; the changes between them are 79% off (mark 50%), and 37 of 49 go the right way. This missed our marks. The measurements disagree too: monoclinic ZrO2 has 3.45 J/m² by its heat of solution (Radha et al., 2009), and 1.93 by that of adsorbing water (Drazin and Castro, 2015). r²SCAN+rVV10's shifts of the outer atoms, against 18 from diffraction on TiO2, Al2O3, MgO and ZnO: 64% off on average (our mark is 40%), and 12 are too large in size; 16 of 18 have the right sign. This missed our marks. A search with twice the effort, from another seed, found a lower form, by over 0.02 J/m², in 0 of 40 bare films that keep their phase. The largest gain was 0.00 J/m², or 0% of their mean surface energy. The records give the forms so found, but a film with no such start may have missed as much."], "members": [{"member": "TiO2", "r²SCAN+rVV10": 1.408, "r²SCAN": 1.186, "PBEsol": 1.04, "LDA": 1.201, "one-shot HSE06": 1.017}, {"member": "SnO2", "r²SCAN+rVV10": 1.717, "r²SCAN": 1.506, "PBEsol": 1.349, "LDA": 1.532, "one-shot HSE06": 1.403}], "agreement": {"margin": 0.02, "all methods": {"on_each_member's_sign": {"agree": 2, "disagree": 0}, "on_each_pair's_order": {"agree": 1, "disagree": 0}}, "r²SCAN against r²SCAN+rVV10": {"on_each_member's_sign": {"agree": 2, "disagree": 0}, "on_each_pair's_order": {"agree": 1, "disagree": 0}, "mean_difference": -0.217, "mean_absolute_difference_as_percent_of_the_mean_size": 13.9, "mean_absolute_difference_in_changes_between_members_as_percent_of_their_mean_size": 3.6}, "PBEsol against r²SCAN+rVV10": {"on_each_member's_sign": {"agree": 2, "disagree": 0}, "on_each_pair's_order": {"agree": 1, "disagree": 0}, "mean_difference": -0.368, "mean_absolute_difference_as_percent_of_the_mean_size": 23.6, "mean_absolute_difference_in_changes_between_members_as_percent_of_their_mean_size": 0.0}, "LDA against r²SCAN+rVV10": {"on_each_member's_sign": {"agree": 2, "disagree": 0}, "on_each_pair's_order": {"agree": 1, "disagree": 0}, "mean_difference": -0.196, "mean_absolute_difference_as_percent_of_the_mean_size": 12.5, "mean_absolute_difference_in_changes_between_members_as_percent_of_their_mean_size": 7.1}, "one-shot HSE06 against r²SCAN+rVV10": {"on_each_member's_sign": {"agree": 2, "disagree": 0}, "on_each_pair's_order": {"agree": 1, "disagree": 0}, "mean_difference": -0.353, "mean_absolute_difference_as_percent_of_the_mean_size": 22.6, "mean_absolute_difference_in_changes_between_members_as_percent_of_their_mean_size": 24.9}}}, {"quantity": "the film's energy over the compound's usual crystal, in meV per cation", "methods_and_checks": ["Single points, in VASP unless another code is named, on r²SCAN+rVV10 structures that the learned potential PET-MAD searched, at 0 K with static nuclei. One-shot HSE06 is HSE06's energy and levels on r²SCAN+rVV10's orbitals, without self-consistency. r²SCAN+rVV10's bare surface energies, as means over Wulff shapes, against 17 measured on oxides, nearly all by calorimetry on powders: 28% off on average (our mark is 25%), and 7 are too large in size; the changes between them are 79% off (mark 50%), and 37 of 49 go the right way. This missed our marks. The measurements disagree too: monoclinic ZrO2 has 3.45 J/m² by its heat of solution (Radha et al., 2009), and 1.93 by that of adsorbing water (Drazin and Castro, 2015). r²SCAN+rVV10's shifts of the outer atoms, against 18 from diffraction on TiO2, Al2O3, MgO and ZnO: 64% off on average (our mark is 40%), and 12 are too large in size; 16 of 18 have the right sign. This missed our marks. A search with twice the effort, from another seed, found a lower form, by over 0.02 J/m², in 0 of 40 bare films that keep their phase. The largest gain was 0.00 J/m², or 0% of their mean surface energy. The records give the forms so found, but a film with no such start may have missed as much."], "members": [{"member": "TiO2", "r²SCAN+rVV10": 228.3, "r²SCAN": 195.2, "PBEsol": 165.4, "LDA": 189.2, "one-shot HSE06": 175.4}, {"member": "SnO2", "r²SCAN+rVV10": 388.2, "r²SCAN": 354.7, "PBEsol": 315.0, "LDA": 346.3, "one-shot HSE06": 343.0}], "agreement": {"margin": 3.0, "all methods": {"on_each_member's_sign": {"agree": 2, "disagree": 0}, "on_each_pair's_order": {"agree": 1, "disagree": 0}}, "r²SCAN against r²SCAN+rVV10": {"on_each_member's_sign": {"agree": 2, "disagree": 0}, "on_each_pair's_order": {"agree": 1, "disagree": 0}, "mean_difference": -33.3, "mean_absolute_difference_as_percent_of_the_mean_size": 10.8, "mean_absolute_difference_in_changes_between_members_as_percent_of_their_mean_size": 0.3}, "PBEsol against r²SCAN+rVV10": {"on_each_member's_sign": {"agree": 2, "disagree": 0}, "on_each_pair's_order": {"agree": 1, "disagree": 0}, "mean_difference": -68.0, "mean_absolute_difference_as_percent_of_the_mean_size": 22.1, "mean_absolute_difference_in_changes_between_members_as_percent_of_their_mean_size": 6.4}, "LDA against r²SCAN+rVV10": {"on_each_member's_sign": {"agree": 2, "disagree": 0}, "on_each_pair's_order": {"agree": 1, "disagree": 0}, "mean_difference": -40.5, "mean_absolute_difference_as_percent_of_the_mean_size": 13.1, "mean_absolute_difference_in_changes_between_members_as_percent_of_their_mean_size": 1.8}, "one-shot HSE06 against r²SCAN+rVV10": {"on_each_member's_sign": {"agree": 2, "disagree": 0}, "on_each_pair's_order": {"agree": 1, "disagree": 0}, "mean_difference": -49.0, "mean_absolute_difference_as_percent_of_the_mean_size": 15.9, "mean_absolute_difference_in_changes_between_members_as_percent_of_their_mean_size": 4.8}}}, {"quantity": "the film's gap, in eV", "methods_and_checks": ["Single points, in VASP unless another code is named, on r²SCAN+rVV10 structures that the learned potential PET-MAD searched, at 0 K with static nuclei. One-shot HSE06 is HSE06's energy and levels on r²SCAN+rVV10's orbitals, without self-consistency. The crystals' ionisation energies in HSE06, one-shot or self-consistent, against 9 from photoemission on oxides and GaN: 7% off on average (our mark is 10%), and 3 are too large in size; the changes between them are 71% off (mark 50%), and 24 of 27 go the right way. This missed our marks. A search with twice the effort, from another seed, found a lower form, by over 0.02 J/m², in 0 of 40 bare films that keep their phase. The largest gain was 0.00 J/m², or 0% of their mean surface energy. The records give the forms so found, but a film with no such start may have missed as much. One-shot gaps are wider than self-consistent ones by 10% in TiO2, 32% in CeO2, and within 5% of them in our other compounds that had both."], "members": [{"member": "TiO2", "r²SCAN+rVV10": 3.05, "one-shot HSE06": 4.61}, {"member": "SnO2", "r²SCAN+rVV10": 1.69, "one-shot HSE06": 2.76}], "agreement": {"margin": 0.05, "one-shot HSE06 against r²SCAN+rVV10": {"on_each_member's_sign": {"agree": 2, "disagree": 0}, "on_each_pair's_order": {"agree": 1, "disagree": 0}, "mean_difference": 1.32, "mean_absolute_difference_as_percent_of_the_mean_size": 55.5, "mean_absolute_difference_in_changes_between_members_as_percent_of_their_mean_size": 36.0}}}, {"quantity": "the crystal's ionisation energy through the film's faces, as their mean, in eV", "methods_and_checks": ["Single points, in VASP unless another code is named, on r²SCAN+rVV10 structures that the learned potential PET-MAD searched, at 0 K with static nuclei. One-shot HSE06 is HSE06's energy and levels on r²SCAN+rVV10's orbitals, without self-consistency. The crystals' ionisation energies in HSE06, one-shot or self-consistent, against 9 from photoemission on oxides and GaN: 7% off on average (our mark is 10%), and 3 are too large in size; the changes between them are 71% off (mark 50%), and 24 of 27 go the right way. This missed our marks. A search with twice the effort, from another seed, found a lower form, by over 0.02 J/m², in 0 of 40 bare films that keep their phase. The largest gain was 0.00 J/m², or 0% of their mean surface energy. The records give the forms so found, but a film with no such start may have missed as much. One-shot gaps are wider than self-consistent ones by 10% in TiO2, 32% in CeO2, and within 5% of them in our other compounds that had both."], "members": [{"member": "TiO2", "r²SCAN+rVV10": 7.51, "one-shot HSE06": 8.18}, {"member": "SnO2", "r²SCAN+rVV10": 7.91, "one-shot HSE06": 8.77}], "agreement": {"margin": 0.05, "one-shot HSE06 against r²SCAN+rVV10": {"on_each_member's_sign": {"agree": 2, "disagree": 0}, "on_each_pair's_order": {"agree": 1, "disagree": 0}, "mean_difference": 0.765, "mean_absolute_difference_as_percent_of_the_mean_size": 9.9, "mean_absolute_difference_in_changes_between_members_as_percent_of_their_mean_size": 47.5}}}, {"quantity": "the mean surface stress, in N/m", "methods_and_checks": ["Single points, in VASP unless another code is named, on r²SCAN+rVV10 structures that the learned potential PET-MAD searched, at 0 K with static nuclei. One-shot HSE06 is HSE06's energy and levels on r²SCAN+rVV10's orbitals, without self-consistency. It hasn't been checked against measurements. A search with twice the effort, from another seed, found a lower form, by over 0.02 J/m², in 0 of 40 bare films that keep their phase. The largest gain was 0.00 J/m², or 0% of their mean surface energy. The records give the forms so found, but a film with no such start may have missed as much."], "members": [{"member": "TiO2", "r²SCAN+rVV10": -3.52}, {"member": "SnO2", "r²SCAN+rVV10": -1.49}]}]}